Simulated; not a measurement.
{"formula": "Cs2MoBr5Cl", "space_group": "Fmm2", "property": "a calculation that gave no result", "of": {"calculation": "magnetocrystalline anisotropy", "settings": {"functional": "r2SCAN", "self-consistent": false}}, "method": {"name": "magnetocrystalline anisotropy, for the crystal as relaxed in r²SCAN+U+rVV10 (U = 2.7 eV on Mo)", "program": "dft"}, "notes": ["The remaining notes are on the crystal's structure and ground state.", "r²SCAN+U+rVV10 can choose the wrong magnetic order, or give one to a crystal that really has none.", "With a U, an order of the d orbitals can distort a crystal far more than it really does."], "caution": "The crystal's structure or ground state is in some doubt; see the notes after the results.", "structure": {"cell": {"a": 10.438, "b": 10.919, "c": 10.472}, "sites": [["Cs", "8b", 0.25, 0.25, 0], ["Mo", "4a", 0, 0, 0.2486], ["Br", "4a", 0, 0, 0.4918], ["Br", "8c", 0, 0.2378, 0.2494], ["Br", "8d", 0.2439, 0, 0.2508], ["Cl", "4a", 0, 0, 0.021]], "relaxed_in": "r²SCAN+U+rVV10 (U = 2.7 eV on Mo)", "starting_structure": "a calculated one from the Alexandria database"}, "ground_state": {"method": "r²SCAN+U+rVV10", "program": "dft", "energy_above_hull_meV_per_atom": 2, "magnetic_order": "antiferromagnetic"}, "notes_on_the_results": {"notes": ["The anisotropy is not settled, since second variation couldn't be solved, and self-consistent runs alone aren't made for an order of so low a symmetry. The finest k-mesh has 24 points, with a smearing of 0.05 eV.", "The remaining notes are on the crystal's structure and ground state.", "The crystal's relaxation began in space group I4mm with 9 atoms in the primitive cell, and didn't keep that symmetry.", "The gap in r²SCAN+U+rVV10 may be too narrow, but a U on Mo or W can also open a gap in a crystal that is really a metal."]}, "run_times": {"this_calculation": ["r²SCAN single point with force-theorem magnetic anisotropy, stopped by an error (18 atoms, 24 k-points, spin-polarised): 3.5 min on 16 vCPUs (Intel Xeon).", "r²SCAN single point (18 atoms, 24 k-points, spin-polarised): 31 s on 16 vCPUs (Intel Xeon).", "pymatgen, Ewald sums of magnetic dipoles: 1 s on 4 vCPUs (AMD EPYC).", "Together these used 65 vCPU-minutes."]}}